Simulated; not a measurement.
{"formula": "UMo13P9", "space_group": "P-6m2", "property": "Bader charges", "method": {"name": "r²SCAN, with Bader's analysis of the density", "program": "our DFT code", "known_error": "In our tests on over 100 crystals, our DFT code's and VASP's mean charges of an element differed by 0.01 e in the median, and by about 0.3 e at most, in perchlorates, where our DFT code's match a calculation with all the electrons."}, "notes": ["Sites are numbered by element in the order of the structure's list, and are given only where an element's atoms differ by 0.05 e or more.", "A Bader charge is not an oxidation state: in a salt it's usually smaller, and in an alloy it also counts how the atoms share the space.", "Our own script averages the atoms' charges, and gives any maximum of the density on a bond between two like atoms of a non-metal or metalloid to those atoms.", "Electrons between the atoms, as in an electride, count as an atom's unless the density has a maximum there.", "The values leave out spin–orbit coupling.", "The remaining notes are on the crystal's structure and ground state.", "A partly filled 5f shell has several states in r²SCAN, and a calculation can end in one that is up to 0.1 eV per atom above the lowest, with another gap and another ranking of the magnetic orders. In our tests, r²SCAN's volumes for metals with moments on uranium ran from 4% too small to 7% too large.", "DFT can miss strong correlation in the 5f bands of uranium, so the real states at the Fermi level may be quite different.", "r²SCAN can give a metal moments that are too large, or that the real one lacks, and can choose the wrong order."], "caution": "The crystal's structure or ground state is in some doubt; see the notes after the results.", "values": {"mean_charges_e": {"U": 1.36, "Mo": 0.61, "P": -1.04}, "charges_of_unlike_sites_e": {"Mo1": 0.74, "Mo2": 0.64, "Mo3": 0.42, "Mo4": 0.68, "P1": -1.04, "P2": -1.13, "P3": -0.95}, "mean_basin_volumes_Å3": {"U": 18.8, "Mo": 14.0, "P": 15.1}}, "structure": {"cell": {"a": 10.853, "c": 3.301}, "sites": [["U", "1a", 0, 0, 0], ["Mo", "1c", "1/3", "2/3", 0], ["Mo", "3k", 0.5742, 0.4258, 0.5], ["Mo", "3k", 0.8585, 0.1415, 0.5], ["Mo", "6l", 0.0537, 0.3839, 0], ["P", "3j", 0.7673, 0.2327, 0], ["P", "3k", 0.1279, 0.8721, 0.5], ["P", "3k", 0.43, 0.57, 0.5]], "relaxed_in": "r²SCAN", "starting_structure": "a measured one from the Crystallography Open Database"}, "ground_state": {"method": "r²SCAN", "program": "our DFT code", "energy_above_hull_meV_per_atom": 11, "magnetic_order": "ferromagnetic", "kind_of_order_is_decided_in_this_method": false}, "notes_on_the_results": {"notes": ["The remaining notes are on the crystal's structure and ground state.", "The ground state's moments on uranium are the spins alone, without the orbital moments that spin–orbit coupling brings. The real moments on uranium, and their order, may be quite different, and in many such metals they vanish.", "The magnetic order is undecided, since the lowest states are too close to rank with confidence."]}, "run_times": {"this_property": ["Our DFT code, r²SCAN single point with Bader charges (23 atoms, 540 k-points, spin-polarised): 3.6 min on 16 vCPUs (AMD EPYC)."]}}